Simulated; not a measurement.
{"formula": "AgGaGeSe4", "space_group": "I-4", "property": "electric field gradients and quadrupole couplings", "method": {"name": "r²SCAN+rVV10", "program": "dft", "known_error": "In our tests on 74 crystals, 83 quadrupole couplings of various elements lay typically 10% from the measured ones, and within 25% four times in five, though small ones can be far off."}, "notes": ["The gradients are for atoms at rest. Vzz is the tensor's principal value of largest size. A coupling is the size of eQVzz/h, for the isotope's tabulated quadrupole moment Q (Stone, IAEA, INDC(NDS)-0833, 2021).", "The remaining notes are on the crystal's structure and ground state.", "r²SCAN+rVV10 puts Cu's and Ag's filled d levels too high, so such a compound's gap is typically 0.6 to 1.1 eV too narrow, and can close."], "caution": "Some of these results are doubtful; see the notes after them.", "values": {"sites": {"Ag": {"Vzz_1e21_V_per_m2": 3.29, "asymmetry": 0.0}, "Ga": {"Vzz_1e21_V_per_m2": -0.41, "asymmetry": 0.0, "Vzz_axis": "along c", "isotope": "69Ga", "quadrupole_coupling_size_MHz": 1.71, "highest_NQR_line_MHz": 0.855}, "Ge": {"Vzz_1e21_V_per_m2": 1.71, "asymmetry": 0.0, "isotope": "73Ge", "quadrupole_coupling_size_MHz": 8.12, "highest_NQR_line_MHz": 1.35}, "Se": {"Vzz_1e21_V_per_m2": -27.4, "asymmetry": 1.0}}}, "structure": {"cell": {"a": 5.887, "c": 10.25}, "sites": [["Ag", "2a", 0, 0, 0], ["Ga", "2b", 0, 0, 0.5], ["Ge", "2c", 0, 0.5, 0.25], ["Se", "8g", 0.2343, 0.2349, 0.3615]], "relaxed_in": "r²SCAN+rVV10", "starting_structure": "a calculated one from the Alexandria database"}, "ground_state": {"method": "r²SCAN+rVV10", "program": "dft", "energy_above_hull_meV_per_atom": 8, "magnetic_order": "none"}, "notes_on_the_results": {"notes": ["By Löwdin's projections, Ga's p orbital along the axis of Vzz holds 0.59 electrons, and the two across it 0.58 each on average. These counts move charge from anions to cations, so they compare only between sites with like neighbours, and to about 0.03 electron. In our tests an imbalance of under 0.2 electron followed the gradient poorly.", "Where the asymmetry is near 1, Vzz's sign and axis say little.", "The remaining notes are on the crystal's structure and ground state.", "The crystal lies 8 meV per atom above another structure of this formula, one from our own calculations in space group I-4 too but with its atoms arranged differently."]}, "run_times": {"this_property": ["r²SCAN+rVV10 single point with electric field gradients (7 atoms, 245 k-points): 28 s on 4 vCPUs (AMD EPYC).", "r²SCAN+rVV10 single point (7 atoms, 245 k-points): 19 s on 4 vCPUs (AMD EPYC).", "Together these used 3.1 vCPU-minutes."]}}